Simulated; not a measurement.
{"formula": "ScB2", "space_group": "P6/mmm", "property": "the elastic constants, and the bulk, shear and Young's moduli", "method": {"name": "small strains, starting from the crystal as relaxed in revPBE+D3", "program": "our DFT code", "run_in": "revPBE+D3", "as_run": ["Our DFT code strained the relaxed crystal, in revPBE+D3."], "in_general": "The cell is strained slightly along each independent direction, its atoms are relaxed, and the elastic constants are read from the stresses, in the ground state's own method and magnetic order. The moduli are Hill's means for a dense polycrystal at 0 K. They say how a perfect crystal gives at first, and nothing of when it yields or breaks. Our DFT code, VASP or ABINIT gives the forces and stresses, and our own scripts fit the constants to them. Outside our DFT code they also relax the atoms, and they correct VASP's stress for its cutoff."}, "notes": ["Our DFT code strained the relaxed crystal, in revPBE+D3."], "values": {"bulk_modulus_in_GPa": 204, "shear_modulus_in_GPa": 216, "Young's_modulus_in_GPa": 479}, "structure": {"cell": {"a": 3.102, "c": 3.469}, "sites": [["Sc", "1a", 0, 0, 0], ["B", "2d", "1/3", "2/3", 0.5]], "relaxed_in": "revPBE+D3", "starting_structure": "a measured one from the Crystallography Open Database"}, "notes_on_the_results": {"notes": ["Elastic constants in GPa (atoms relaxed under strains of about 2%, x along a and y in the plane of a and b): C₁₁ = 535, C₁₂ = 44.5, C₁₃ = 72.4, C₃₃ = 399, C₄₄ = 209.", "A polycrystal, by Hill's mean: bulk modulus 204 GPa, shear modulus 216 GPa, Young's modulus 479 GPa, Poisson's ratio 0.11."]}, "run_times": {"this_calculation": ["Our DFT code, revPBE+D3 relaxation in a fixed cell for the elastic constants, 2 runs (3 atoms, 12,096 k-points, 1 step): 2 to 3 s each on 4 vCPUs (AMD EPYC).", "Our DFT code, revPBE+D3 relaxation in a fixed cell for the elastic constants, 2 runs (3 atoms, 12,096 k-points, 3 steps): 9 s each on 16 vCPUs (AMD EPYC).", "Together these used 5.1 vCPU-minutes."]}}